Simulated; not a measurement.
{"formula": "BaCu2As2", "space_group": "P4/nmm", "property": "Bader charges", "method": {"name": "r²SCAN, with Bader's analysis of the density", "program": "our DFT code", "known_error": "In our tests on over 100 crystals, our DFT code's and VASP's mean charges of an element differed by 0.01 e in the median, and by about 0.3 e at most, in perchlorates, where our DFT code's match a calculation with all the electrons."}, "notes": ["Sites are numbered by element in the order of the structure's list, and are given only where an element's atoms differ by 0.05 e or more.", "A Bader charge is not an oxidation state: in a salt it's usually smaller, and in an alloy it also counts how the atoms share the space.", "Our own script averages the atoms' charges, and gives any maximum of the density on a bond between two like atoms of a non-metal or metalloid to those atoms.", "Electrons between the atoms, as in an electride, count as an atom's unless the density has a maximum there."], "values": {"mean_charges_e": {"Ba": 1.28, "Cu": 0.11, "As": -0.75}, "charges_of_unlike_sites_e": {"Cu1": 0.14, "Cu2": 0.08, "As1": -0.55, "As2": -0.95}, "mean_basin_volumes_Å3": {"Ba": 24.0, "Cu": 14.5, "As": 23.3}}, "structure": {"origin_choice": 2, "cell": {"a": 4.439, "c": 10.106}, "sites": [["Ba", "2c", 0.25, 0.25, 0.2455], ["Cu", "2a", 0.75, 0.25, 0], ["Cu", "2c", 0.25, 0.25, 0.6173], ["As", "2b", 0.75, 0.25, 0.5], ["As", "2c", 0.25, 0.25, 0.8732]], "relaxed_in": "r²SCAN", "starting_structure": "a calculated one from the Alexandria database"}, "ground_state": {"method": "r²SCAN", "program": "our DFT code", "energy_above_hull_meV_per_atom": 18, "magnetic_order": "none"}, "notes_on_the_results": {"notes": ["The remaining notes are on the crystal's structure and ground state.", "Another structure of this formula, one from the Materials Project in space group I4/mmm, lies 10 meV per atom below the crystal."]}, "run_times": {"this_property": ["Our DFT code, r²SCAN single point with Bader charges (10 atoms, 432 k-points): 42 s on 4 vCPUs (Intel Xeon)."]}}